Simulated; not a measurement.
{"material": "amorphous InLaO₃ on GaN", "family": "amorphous insulators on GaN and silicon carbide", "design": {"channel": "GaN", "host": "La", "guest": "In", "share": 0.5, "nitrogen": 0}, "what": "one periodic stack of amorphous InLaO₃ and GaN(0001), with two interfaces", "formula": "Ga120In21La21H18N120O72", "method": "Quenched from the melt with the learned potential PET-MAD, and partly relaxed in r²SCAN with the channel's inner planes held. The barriers use this stack's line-up, HSE06 edges for the channel, and dielectric-dependent PBE0 edges for the vibrating glass. The channel is two mirrored halves, whose backs are capped with hydrogen and face each other across a gap.", "check_against_measurements": {"summary": "Barriers for holes were compared with 18 photoemission values from three groups, mostly of simple oxides on GaN. A change of insulator within one group's values was 0.63 eV off, against 1.03 eV for predicting no change, but among the metal oxides alone it was hardly better than predicting no change. Barriers for electrons failed the same check (1.6 eV off, no better than no change), and oxynitrides, the interface's own dipole and the other properties are unchecked.", "properties": {"barrier for holes": {"bar": "missed, with an error in a change of 0.63 eV, where 0.5 was allowed and predicting no change gives 1.03", "least_change_taken_as_resolved": "0.65 eV"}}, "failed": {"barrier for electrons": "an error in a change of 1.63 eV, against a bar of 0.50 and 1.60 for predicting no change"}}, "known_limit": "Against 12 measured cases on GaN and SiC, ten of this method's conduction edges were within about 0.8 eV, as often high as low. MgO's was about 3 eV too low, and that of an oxide of Al and Ti 1.5 eV too high. So a change in the barrier for electrons between insulators was no better than predicting none.", "caveats": ["By our own rule, a cell is partly crystallised if its cations' strongest Bragg peak is over half a perfect crystal's. Glassy ones have 0.15 to 0.4 of it, and some lie between.", "The hybrid's gaps of these glasses can miss those of real films by about 2 eV either way. Silica's is 9.9 eV against a measured 8.9 (Afanas'ev and Stesmans, 2000), and MgO's barriers on GaN are 2.3 eV for holes and 0.1 for electrons, against a measured 1.2 and 2.8 (Supardan and colleagues, 2019)."], "against_photoemission": "This very pair wasn't compared. In the check's La₂O₃ on GaN, the barrier for holes is 0.97 eV below one group's measured value. This design may miss by another amount.", "quench_ps": 13.8, "partly_crystallised": false, "strongest_bragg_peak_of_the_cations": 0.241, "barriers_ev": {"electrons": 0.19, "holes": 0.486}, "r2scan_gap_at_one_k_point_ev": 2.164, "largest_force_left_ev_angstrom": 0.131, "structure_from_learned_potential": {"lattice_angstrom": [[9.567, 5.524, 0.0], [-9.567, 5.524, 0.0], [0.0, 0.0, 47.579]], "sites_fractional": [["Ga", 0.9962, 0.4977, 0.5916], ["Ga", 0.1633, 0.8325, 0.5889], ["Ga", 0.9985, 0.9961, 0.5887], ["Ga", 0.1686, 0.3386, 0.5919], ["Ga", 0.3346, 0.6689, 0.5903], ["Ga", 0.3328, 0.1703, 0.5822], ["Ga", 0.5011, 0.5058, 0.5892], ["Ga", 0.6677, 0.8351, 0.5895], ["Ga", 0.4994, 0.0022, 0.5898], ["Ga", 0.667, 0.3317, 0.5884], ["Ga", 0.833, 0.6655, 0.5862], ["Ga", 0.8359, 0.1665, 0.5929], ["N", 0.1659, 0.6657, 0.5768], ["N", 0.3336, 0.0023, 0.5761], ["N", 0.1651, 0.1687, 0.5763], ["N", 0.3331, 0.5025, 0.5764], ["N", 0.5, 0.8364, 0.5768], ["N", 0.5009, 0.3365, 0.5756], ["N", 0.6662, 0.6697, 0.5749], ["N", 0.8339, 0.0022, 0.5764], ["N", 0.6682, 0.1647, 0.5769], ["N", 0.8319, 0.4965, 0.5753], ["N", 0.0008, 0.8331, 0.5745], ["N", 0.9995, 0.332, 0.5775], ["Ga", 0.1662, 0.6654, 0.5357], ["Ga", 0.3335, 0.9985, 0.5343], ["Ga", 0.1644, 0.1674, 0.5346], ["Ga", 0.3327, 0.5002, 0.5355], ["Ga", 0.4999, 0.8331, 0.5354], ["Ga", 0.5021, 0.3358, 0.5341], ["Ga", 0.6664, 0.6675, 0.5345], ["Ga", 0.8329, 0.0008, 0.5355], ["Ga", 0.6679, 0.1661, 0.5356], ["Ga", 0.8343, 0.4995, 0.5347], ["Ga", 0.0004, 0.8336, 0.5343], ["Ga", 0.9995, 0.333, 0.5363], ["N", 0.0, 0.5, 0.5217], ["N", 0.1667, 0.8333, 0.5217], ["N", 0.0, 0.0, 0.5217], ["N", 0.1667, 0.3333, 0.5217], ["N", 0.3333, 0.6667, 0.5217], ["N", 0.3333, 0.1667, 0.5217], ["N", 0.5, 0.5, 0.5217], ["N", 0.6667, 0.8333, 0.5217], ["N", 0.5, 0.0, 0.5217], ["N", 0.6667, 0.3333, 0.5217], ["N", 0.8333, 0.6667, 0.5217], ["N", 0.8333, 0.1667, 0.5217], ["Ga", 0.0, 0.5, 0.4805], ["Ga", 0.1667, 0.8333, 0.4805], ["Ga", 0.0, 0.0, 0.4805], ["Ga", 0.1667, 0.3333, 0.4805], ["Ga", 0.3333, 0.6667, 0.4805], ["Ga", 0.3333, 0.1667, 0.4805], ["Ga", 0.5, 0.5, 0.4805], ["Ga", 0.6667, 0.8333, 0.4805], ["Ga", 0.5, 0.0, 0.4805], ["Ga", 0.6667, 0.3333, 0.4805], ["Ga", 0.8333, 0.6667, 0.4805], ["Ga", 0.8333, 0.1667, 0.4805], ["N", 0.1667, 0.6667, 0.4671], ["N", 0.3333, 1.0, 0.4671], ["N", 0.1667, 0.1667, 0.4671], ["N", 0.3333, 0.5, 0.4671], ["N", 0.5, 0.8333, 0.4671], ["N", 0.5, 0.3333, 0.4671], ["N", 0.6667, 0.6667, 0.4671], ["N", 0.8333, 1.0, 0.4671], ["N", 0.6667, 0.1667, 0.4671], ["N", 0.8333, 0.5, 0.4671], ["N", 0.0, 0.8333, 0.4671], ["N", 1.0, 0.3333, 0.4671], ["Ga", 0.1667, 0.6667, 0.4259], ["Ga", 0.3333, 1.0, 0.4259], ["Ga", 0.1667, 0.1667, 0.4259], ["Ga", 0.3333, 0.5, 0.4259], ["Ga", 0.5, 0.8333, 0.4259], ["Ga", 0.5, 0.3333, 0.4259], ["Ga", 0.6667, 0.6667, 0.4259], ["Ga", 0.8333, 1.0, 0.4259], ["Ga", 0.6667, 0.1667, 0.4259], ["Ga", 0.8333, 0.5, 0.4259], ["Ga", 0.0, 0.8333, 0.4259], ["Ga", 1.0, 0.3333, 0.4259], ["N", 0.0, 0.5, 0.4125], ["N", 0.1667, 0.8333, 0.4125], ["N", 0.0, 0.0, 0.4125], ["N", 0.1667, 0.3333, 0.4125], ["N", 0.3333, 0.6667, 0.4125], ["N", 0.3333, 0.1667, 0.4125], ["N", 0.5, 0.5, 0.4125], ["N", 0.6667, 0.8333, 0.4125], ["N", 0.5, 0.0, 0.4125], ["N", 0.6667, 0.3333, 0.4125], ["N", 0.8333, 0.6667, 0.4125], ["N", 0.8333, 0.1667, 0.4125], ["Ga", 0.0, 0.5, 0.3714], ["Ga", 0.1667, 0.8333, 0.3714], ["Ga", 0.0, 0.0, 0.3714], ["Ga", 0.1667, 0.3333, 0.3714], ["Ga", 0.3333, 0.6667, 0.3714], ["Ga", 0.3333, 0.1667, 0.3714], ["Ga", 0.5, 0.5, 0.3714], ["Ga", 0.6667, 0.8333, 0.3714], ["Ga", 0.5, 0.0, 0.3714], ["Ga", 0.6667, 0.3333, 0.3714], ["Ga", 0.8333, 0.6667, 0.3714], ["Ga", 0.8333, 0.1667, 0.3714], ["N", 0.1667, 0.6667, 0.3579], ["N", 0.3333, 1.0, 0.3579], ["N", 0.1667, 0.1667, 0.3579], ["N", 0.3333, 0.5, 0.3579], ["N", 0.5, 0.8333, 0.3579], ["N", 0.5, 0.3333, 0.3579], ["N", 0.6667, 0.6667, 0.3579], ["N", 0.8333, 1.0, 0.3579], ["N", 0.6667, 0.1667, 0.3579], ["N", 0.8333, 0.5, 0.3579], ["N", 0.0, 0.8333, 0.3579], ["N", 1.0, 0.3333, 0.3579], ["H", 0.3333, 1.0, 0.3365], ["H", 0.1667, 0.1667, 0.3365], ["H", 0.3333, 0.5, 0.3365], ["H", 0.5, 0.8333, 0.3365], ["H", 0.6667, 0.6667, 0.3365], ["H", 0.6667, 0.1667, 0.3365], ["H", 0.8333, 0.5, 0.3365], ["H", 0.0, 0.8333, 0.3365], ["H", 1.0, 0.3333, 0.3365], ["Ga", 0.0018, 0.502, 0.0001], ["Ga", 0.1598, 0.8329, 0.0004], ["Ga", 0.9936, 0.9996, 0.0106], ["Ga", 0.1658, 0.3281, 0.9978], ["Ga", 0.3303, 0.6627, 0.9993], ["Ga", 0.3324, 0.1605, 0.9994], ["Ga", 0.4936, 0.4919, 0.9991], ["Ga", 0.6593, 0.8305, 0.9972], ["Ga", 0.4937, 0.9937, 0.9998], ["Ga", 0.6632, 0.3308, 0.9961], ["Ga", 0.8265, 0.6632, 0.0092], ["Ga", 0.8353, 0.1717, 0.997], ["N", 0.1654, 0.6687, 0.0137], ["N", 0.3286, 0.9951, 0.0142], ["N", 0.1656, 0.163, 0.0142], ["N", 0.3291, 0.4944, 0.0131], ["N", 0.4969, 0.8288, 0.0137], ["N", 0.4983, 0.3283, 0.0129], ["N", 0.66, 0.6647, 0.0132], ["N", 0.8257, 0.9992, 0.013], ["N", 0.6651, 0.166, 0.0115], ["N", 0.8298, 0.497, 0.0134], ["N", 0.9932, 0.831, 0.016], ["N", 0.0008, 0.3334, 0.0128], ["Ga", 0.1674, 0.6668, 0.0544], ["Ga", 0.3336, 0.9999, 0.0546], ["Ga", 0.1704, 0.1701, 0.0555], ["Ga", 0.3325, 0.4995, 0.0539], ["Ga", 0.4988, 0.8326, 0.0542], ["Ga", 0.5007, 0.3328, 0.0538], ["Ga", 0.6626, 0.6666, 0.0551], ["Ga", 0.8283, 0.0002, 0.0551], ["Ga", 0.6663, 0.1668, 0.0532], ["Ga", 0.8326, 0.4961, 0.0552], ["Ga", 0.0015, 0.8327, 0.0573], ["Ga", 0.0005, 0.3328, 0.0538], ["N", 0.0, 0.5, 0.068], ["N", 0.1667, 0.8333, 0.068], ["N", 0.0, 0.0, 0.068], ["N", 0.1667, 0.3333, 0.068], ["N", 0.3333, 0.6667, 0.068], ["N", 0.3333, 0.1667, 0.068], ["N", 0.5, 0.5, 0.068], ["N", 0.6667, 0.8333, 0.068], ["N", 0.5, 0.0, 0.068], ["N", 0.6667, 0.3333, 0.068], ["N", 0.8333, 0.6667, 0.068], ["N", 0.8333, 0.1667, 0.068], ["Ga", 0.0, 0.5, 0.1092], ["Ga", 0.1667, 0.8333, 0.1092], ["Ga", 0.0, 0.0, 0.1092], ["Ga", 0.1667, 0.3333, 0.1092], ["Ga", 0.3333, 0.6667, 0.1092], ["Ga", 0.3333, 0.1667, 0.1092], ["Ga", 0.5, 0.5, 0.1092], ["Ga", 0.6667, 0.8333, 0.1092], ["Ga", 0.5, 0.0, 0.1092], ["Ga", 0.6667, 0.3333, 0.1092], ["Ga", 0.8333, 0.6667, 0.1092], ["Ga", 0.8333, 0.1667, 0.1092], ["N", 0.1667, 0.6667, 0.1226], ["N", 0.3333, 1.0, 0.1226], ["N", 0.1667, 0.1667, 0.1226], ["N", 0.3333, 0.5, 0.1226], ["N", 0.5, 0.8333, 0.1226], ["N", 0.5, 0.3333, 0.1226], ["N", 0.6667, 0.6667, 0.1226], ["N", 0.8333, 1.0, 0.1226], ["N", 0.6667, 0.1667, 0.1226], ["N", 0.8333, 0.5, 0.1226], ["N", 0.0, 0.8333, 0.1226], ["N", 1.0, 0.3333, 0.1226], ["Ga", 0.1667, 0.6667, 0.1638], ["Ga", 0.3333, 1.0, 0.1638], ["Ga", 0.1667, 0.1667, 0.1638], ["Ga", 0.3333, 0.5, 0.1638], ["Ga", 0.5, 0.8333, 0.1638], ["Ga", 0.5, 0.3333, 0.1638], ["Ga", 0.6667, 0.6667, 0.1638], ["Ga", 0.8333, 1.0, 0.1638], ["Ga", 0.6667, 0.1667, 0.1638], ["Ga", 0.8333, 0.5, 0.1638], ["Ga", 0.0, 0.8333, 0.1638], ["Ga", 1.0, 0.3333, 0.1638], ["N", 0.0, 0.5, 0.1772], ["N", 0.1667, 0.8333, 0.1772], ["N", 0.0, 0.0, 0.1772], ["N", 0.1667, 0.3333, 0.1772], ["N", 0.3333, 0.6667, 0.1772], ["N", 0.3333, 0.1667, 0.1772], ["N", 0.5, 0.5, 0.1772], ["N", 0.6667, 0.8333, 0.1772], ["N", 0.5, 0.0, 0.1772], ["N", 0.6667, 0.3333, 0.1772], ["N", 0.8333, 0.6667, 0.1772], ["N", 0.8333, 0.1667, 0.1772], ["Ga", 0.0, 0.5, 0.2183], ["Ga", 0.1667, 0.8333, 0.2183], ["Ga", 0.0, 0.0, 0.2183], ["Ga", 0.1667, 0.3333, 0.2183], ["Ga", 0.3333, 0.6667, 0.2183], ["Ga", 0.3333, 0.1667, 0.2183], ["Ga", 0.5, 0.5, 0.2183], ["Ga", 0.6667, 0.8333, 0.2183], ["Ga", 0.5, 0.0, 0.2183], ["Ga", 0.6667, 0.3333, 0.2183], ["Ga", 0.8333, 0.6667, 0.2183], ["Ga", 0.8333, 0.1667, 0.2183], ["N", 0.1667, 0.6667, 0.2318], ["N", 0.3333, 1.0, 0.2318], ["N", 0.1667, 0.1667, 0.2318], ["N", 0.3333, 0.5, 0.2318], ["N", 0.5, 0.8333, 0.2318], ["N", 0.5, 0.3333, 0.2318], ["N", 0.6667, 0.6667, 0.2318], ["N", 0.8333, 1.0, 0.2318], ["N", 0.6667, 0.1667, 0.2318], ["N", 0.8333, 0.5, 0.2318], ["N", 0.0, 0.8333, 0.2318], ["N", 1.0, 0.3333, 0.2318], ["H", 0.3333, 1.0, 0.2532], ["H", 0.1667, 0.1667, 0.2532], ["H", 0.3333, 0.5, 0.2532], ["H", 0.5, 0.8333, 0.2532], ["H", 0.6667, 0.6667, 0.2532], ["H", 0.6667, 0.1667, 0.2532], ["H", 0.8333, 0.5, 0.2532], ["H", 0.0, 0.8333, 0.2532], ["H", 1.0, 0.3333, 0.2532], ["La", 0.0889, 0.0342, 0.9425], ["La", 0.471, 0.3004, 0.9295], ["O", 0.2726, 0.1509, 0.6637], ["O", 0.8058, 0.1769, 0.7352], ["La", 0.3539, 0.0534, 0.8685], ["O", 0.5567, 0.2921, 0.7314], ["O", 0.261, 0.1931, 0.7681], ["O", 0.5329, 0.4114, 0.6804], ["In", 0.1062, 0.5846, 0.8712], ["La", 0.3257, 0.7236, 0.7173], ["La", 0.1148, 0.1058, 0.8091], ["O", 0.6589, 0.6752, 0.7888], ["La", 0.0435, 0.8349, 0.7062], ["In", 0.0482, 0.5942, 0.7595], ["In", 0.1563, 0.6567, 0.648], ["O", 0.9833, 0.8334, 0.8025], ["O", 0.9076, 0.9602, 0.8525], ["O", 0.6774, 0.592, 0.738], ["La", 0.0404, 0.151, 0.6595], ["O", 0.1498, 0.5061, 0.7387], ["O", 0.8321, 0.0081, 0.8033], ["O", 0.6278, 0.836, 0.9007], ["O", 0.075, 0.2602, 0.8381], ["O", 0.983, 0.2059, 0.8955], ["In", 0.8414, 0.7064, 0.7685], ["O", 0.221, 0.1047, 0.9041], ["O", 0.0531, 0.2834, 0.7809], ["O", 0.181, 0.7965, 0.8584], ["O", 0.7461, 0.3153, 0.6877], ["O", 0.5868, 0.7348, 0.8406], ["La", 0.271, 0.8062, 0.9363], ["O", 0.1903, 0.5459, 0.6806], ["In", 0.8292, 0.8142, 0.648], ["O", 0.9971, 0.9813, 0.6266], ["O", 0.5574, 0.023, 0.6838], ["O", 0.9892, 0.4961, 0.6298], ["O", 0.7907, 0.6524, 0.6795], ["O", 0.9722, 0.4538, 0.8383], ["O", 0.182, 0.6503, 0.7948], ["In", 0.374, 0.2474, 0.7042], ["O", 0.512, 0.7774, 0.7466], ["La", 0.4675, 0.7206, 0.7948], ["In", 0.6817, 0.1853, 0.6526], ["In", 0.8357, 0.1548, 0.7765], ["O", 0.5114, 0.5118, 0.6272], ["O", 0.4375, 0.9525, 0.9029], ["O", 0.7657, 0.6021, 0.8437], ["La", 0.3598, 0.4854, 0.6636], ["O", 0.6479, 0.5587, 0.9065], ["O", 0.4743, 0.9707, 0.9618], ["La", 0.6557, 0.0136, 0.9332], ["La", 0.7971, 0.7773, 0.8865], ["O", 0.5721, 0.3309, 0.8122], ["O", 0.1017, 0.2579, 0.7044], ["In", 0.6723, 0.4938, 0.647], ["O", 0.4916, 0.0086, 0.63], ["O", 0.8328, 0.1595, 0.6323], ["O", 0.9625, 0.5207, 0.9041], ["In", 0.5331, 0.1226, 0.8055], ["La", 0.5197, 0.4393, 0.859], ["In", 0.7158, 0.4759, 0.7088], ["La", 0.6962, 0.7977, 0.718], ["O", 0.8883, 0.9346, 0.684], ["O", 0.9377, 0.5721, 0.72], ["O", 0.1761, 0.8395, 0.6271], ["O", 0.9357, 0.818, 0.9224], ["O", 0.3134, 0.138, 0.9616], ["O", 0.2382, 0.8167, 0.6799], ["La", 0.4718, 0.62, 0.9294], ["La", 0.0513, 0.3826, 0.9327], ["O", 0.339, 0.4861, 0.7884], ["O", 0.2739, 0.5881, 0.8445], ["O", 0.67, 0.8387, 0.6286], ["O", 0.502, 0.7207, 0.6848], ["O", 0.6461, 0.3166, 0.6269], ["O", 0.3759, 0.4156, 0.7255], ["In", 0.1876, 0.3313, 0.7465], ["O", 0.8288, 0.6586, 0.6241], ["O", 0.1114, 0.8366, 0.9638], ["O", 0.2646, 0.6372, 0.9039], ["O", 0.2883, 0.9991, 0.8043], ["In", 0.1752, 0.2429, 0.8785], ["O", 0.2875, 0.2092, 0.846], ["La", 0.4451, 0.7911, 0.8681], ["O", 0.6544, 0.831, 0.9592], ["In", 0.3137, 0.9954, 0.655], ["O", 0.186, 0.3394, 0.6299], ["O", 0.3194, 0.6513, 0.961], ["O", 0.8635, 0.5374, 0.781], ["In", 0.7853, 0.8002, 0.8227], ["O", 0.5302, 0.2692, 0.8824], ["In", 0.6089, 0.138, 0.7233], ["La", 0.503, 0.4225, 0.7694], ["O", 0.8507, 0.1771, 0.9586], ["O", 0.155, 0.2895, 0.9603], ["In", 0.1476, 0.4483, 0.8139], ["O", 0.355, 0.4111, 0.897], ["O", 0.3469, 0.6818, 0.6297], ["O", 0.5151, 0.9934, 0.8387], ["O", 0.9981, 0.5161, 0.9621], ["In", 0.5188, 0.8517, 0.6523], ["La", 0.981, 0.3849, 0.7023], ["In", 0.2919, 0.0169, 0.7589], ["O", 0.4974, 0.4845, 0.9612], ["In", 0.795, 0.4474, 0.8211], ["O", 0.6742, 0.3548, 0.9578], ["In", 0.1408, 0.791, 0.8163], ["La", 0.8535, 0.5775, 0.9365], ["O", 0.4998, 0.0491, 0.7629], ["La", 0.8468, 0.1371, 0.8495], ["O", 0.1749, 0.8023, 0.7451], ["O", 0.9179, 0.8647, 0.7401], ["O", 0.2736, 0.0417, 0.7161], ["O", 0.7587, 0.2292, 0.8084]]}, "structure_after_r2scan": {"lattice_angstrom": [[9.567, 5.524, 0.0], [-9.567, 5.524, 0.0], [0.0, 0.0, 47.579]], "sites_fractional": [["Ga", 0.9987, 0.4986, 0.5917], ["Ga", 0.1647, 0.8324, 0.589], ["Ga", 0.0008, 0.9967, 0.5886], ["Ga", 0.1715, 0.3395, 0.5921], ["Ga", 0.3378, 0.6698, 0.5904], ["Ga", 0.3347, 0.1711, 0.5826], ["Ga", 0.5036, 0.5062, 0.5898], ["Ga", 0.6701, 0.8358, 0.5898], ["Ga", 0.502, 0.0028, 0.5901], ["Ga", 0.6691, 0.3316, 0.5886], ["Ga", 0.835, 0.6656, 0.5864], ["Ga", 0.8389, 0.167, 0.5926], ["N", 0.1686, 0.6664, 0.5767], ["N", 0.3356, 0.0027, 0.5763], ["N", 0.1669, 0.1694, 0.5762], ["N", 0.3361, 0.5033, 0.5765], ["N", 0.5029, 0.8375, 0.5768], ["N", 0.5031, 0.337, 0.5757], ["N", 0.6683, 0.6704, 0.5751], ["N", 0.8361, 0.0023, 0.5763], ["N", 0.6704, 0.1649, 0.5769], ["N", 0.834, 0.4968, 0.5753], ["N", 0.0025, 0.8332, 0.5744], ["N", 0.0025, 0.3332, 0.5775], ["Ga", 0.1665, 0.6654, 0.5358], ["Ga", 0.3337, 0.9986, 0.5345], ["Ga", 0.1647, 0.1676, 0.5347], ["Ga", 0.3332, 0.5003, 0.5357], ["Ga", 0.5004, 0.8334, 0.5356], ["Ga", 0.5023, 0.336, 0.5344], ["Ga", 0.6666, 0.6676, 0.5348], ["Ga", 0.8331, 0.0008, 0.5356], ["Ga", 0.6681, 0.1661, 0.5357], ["Ga", 0.8345, 0.4995, 0.5349], ["Ga", 0.0004, 0.8335, 0.5343], ["Ga", 1.0, 0.3332, 0.5364], ["N", 0.0, 0.5, 0.5217], ["N", 0.1667, 0.8333, 0.5217], ["N", 0.0, 0.0, 0.5217], ["N", 0.1667, 0.3333, 0.5217], ["N", 0.3333, 0.6667, 0.5217], ["N", 0.3333, 0.1667, 0.5217], ["N", 0.5, 0.5, 0.5217], ["N", 0.6667, 0.8333, 0.5217], ["N", 0.5, 0.0, 0.5217], ["N", 0.6667, 0.3333, 0.5217], ["N", 0.8333, 0.6667, 0.5217], ["N", 0.8333, 0.1667, 0.5217], ["Ga", 0.0, 0.5, 0.4805], ["Ga", 0.1667, 0.8333, 0.4805], ["Ga", 0.0, 0.0, 0.4805], ["Ga", 0.1667, 0.3333, 0.4805], ["Ga", 0.3333, 0.6667, 0.4805], ["Ga", 0.3333, 0.1667, 0.4805], ["Ga", 0.5, 0.5, 0.4805], ["Ga", 0.6667, 0.8333, 0.4805], ["Ga", 0.5, 0.0, 0.4805], ["Ga", 0.6667, 0.3333, 0.4805], ["Ga", 0.8333, 0.6667, 0.4805], ["Ga", 0.8333, 0.1667, 0.4805], ["N", 0.1667, 0.6667, 0.4671], ["N", 0.3333, 1.0, 0.4671], ["N", 0.1667, 0.1667, 0.4671], ["N", 0.3333, 0.5, 0.4671], ["N", 0.5, 0.8333, 0.4671], ["N", 0.5, 0.3333, 0.4671], ["N", 0.6667, 0.6667, 0.4671], ["N", 0.8333, 1.0, 0.4671], ["N", 0.6667, 0.1667, 0.4671], ["N", 0.8333, 0.5, 0.4671], ["N", 0.0, 0.8333, 0.4671], ["N", 1.0, 0.3333, 0.4671], ["Ga", 0.1667, 0.6667, 0.4259], ["Ga", 0.3333, 1.0, 0.4259], ["Ga", 0.1667, 0.1667, 0.4259], ["Ga", 0.3333, 0.5, 0.4259], ["Ga", 0.5, 0.8333, 0.4259], ["Ga", 0.5, 0.3333, 0.4259], ["Ga", 0.6667, 0.6667, 0.4259], ["Ga", 0.8333, 1.0, 0.4259], ["Ga", 0.6667, 0.1667, 0.4259], ["Ga", 0.8333, 0.5, 0.4259], ["Ga", 0.0, 0.8333, 0.4259], ["Ga", 1.0, 0.3333, 0.4259], ["N", 0.0, 0.5, 0.4125], ["N", 0.1667, 0.8333, 0.4125], ["N", 0.0, 0.0, 0.4125], ["N", 0.1667, 0.3333, 0.4125], ["N", 0.3333, 0.6667, 0.4125], ["N", 0.3333, 0.1667, 0.4125], ["N", 0.5, 0.5, 0.4125], ["N", 0.6667, 0.8333, 0.4125], ["N", 0.5, 0.0, 0.4125], ["N", 0.6667, 0.3333, 0.4125], ["N", 0.8333, 0.6667, 0.4125], ["N", 0.8333, 0.1667, 0.4125], ["Ga", 0.0, 0.5, 0.3714], ["Ga", 0.1667, 0.8333, 0.3714], ["Ga", 0.0, 0.0, 0.3714], ["Ga", 0.1667, 0.3333, 0.3714], ["Ga", 0.3333, 0.6667, 0.3714], ["Ga", 0.3333, 0.1667, 0.3714], ["Ga", 0.5, 0.5, 0.3714], ["Ga", 0.6667, 0.8333, 0.3714], ["Ga", 0.5, 0.0, 0.3714], ["Ga", 0.6667, 0.3333, 0.3714], ["Ga", 0.8333, 0.6667, 0.3714], ["Ga", 0.8333, 0.1667, 0.3714], ["N", 0.1667, 0.6667, 0.3579], ["N", 0.3333, 1.0, 0.3579], ["N", 0.1667, 0.1667, 0.3579], ["N", 0.3333, 0.5, 0.3579], ["N", 0.5, 0.8333, 0.3579], ["N", 0.5, 0.3333, 0.3579], ["N", 0.6667, 0.6667, 0.3579], ["N", 0.8333, 1.0, 0.3579], ["N", 0.6667, 0.1667, 0.3579], ["N", 0.8333, 0.5, 0.3579], ["N", 0.0, 0.8333, 0.3579], ["N", 1.0, 0.3333, 0.3579], ["H", 0.3333, 1.0, 0.3365], ["H", 0.1667, 0.1667, 0.3365], ["H", 0.3333, 0.5, 0.3365], ["H", 0.5, 0.8333, 0.3365], ["H", 0.6667, 0.6667, 0.3365], ["H", 0.6667, 0.1667, 0.3365], ["H", 0.8333, 0.5, 0.3365], ["H", 0.0, 0.8333, 0.3365], ["H", 1.0, 0.3333, 0.3365], ["Ga", 0.003, 0.5041, 0.9981], ["Ga", 0.163, 0.8353, 0.0008], ["Ga", 0.9961, 0.0013, 0.0098], ["Ga", 0.1662, 0.3277, 0.9987], ["Ga", 0.3321, 0.6641, 0.9995], ["Ga", 0.3316, 0.1607, 0.9998], ["Ga", 0.4941, 0.4926, 0.999], ["Ga", 0.661, 0.832, 0.9973], ["Ga", 0.4955, 0.9953, 0.9998], ["Ga", 0.6635, 0.3315, 0.9961], ["Ga", 0.8287, 0.6642, 0.0077], ["Ga", 0.8358, 0.1736, 0.9973], ["N", 0.1658, 0.6688, 0.0134], ["N", 0.3314, 0.9971, 0.0145], ["N", 0.167, 0.1641, 0.0151], ["N", 0.3301, 0.4954, 0.0133], ["N", 0.4989, 0.8304, 0.0139], ["N", 0.4989, 0.3293, 0.013], ["N", 0.6617, 0.6653, 0.0129], ["N", 0.8281, 0.0012, 0.0129], ["N", 0.6659, 0.1673, 0.0118], ["N", 0.8316, 0.4978, 0.0128], ["N", 0.9944, 0.8321, 0.0158], ["N", 0.0017, 0.3362, 0.0126], ["Ga", 0.167, 0.6664, 0.054], ["Ga", 0.3341, 0.0002, 0.0546], ["Ga", 0.1701, 0.1697, 0.0557], ["Ga", 0.3326, 0.4996, 0.0539], ["Ga", 0.499, 0.8329, 0.0541], ["Ga", 0.5007, 0.3329, 0.0537], ["Ga", 0.6632, 0.6666, 0.0547], ["Ga", 0.8288, 0.0005, 0.0548], ["Ga", 0.6662, 0.167, 0.0531], ["Ga", 0.833, 0.4964, 0.0545], ["Ga", 0.0011, 0.8327, 0.0569], ["Ga", 0.0005, 0.3337, 0.0534], ["N", 0.0, 0.5, 0.068], ["N", 0.1667, 0.8333, 0.068], ["N", 0.0, 0.0, 0.068], ["N", 0.1667, 0.3333, 0.068], ["N", 0.3333, 0.6667, 0.068], ["N", 0.3333, 0.1667, 0.068], ["N", 0.5, 0.5, 0.068], ["N", 0.6667, 0.8333, 0.068], ["N", 0.5, 0.0, 0.068], ["N", 0.6667, 0.3333, 0.068], ["N", 0.8333, 0.6667, 0.068], ["N", 0.8333, 0.1667, 0.068], ["Ga", 0.0, 0.5, 0.1092], ["Ga", 0.1667, 0.8333, 0.1092], ["Ga", 0.0, 0.0, 0.1092], ["Ga", 0.1667, 0.3333, 0.1092], ["Ga", 0.3333, 0.6667, 0.1092], ["Ga", 0.3333, 0.1667, 0.1092], ["Ga", 0.5, 0.5, 0.1092], ["Ga", 0.6667, 0.8333, 0.1092], ["Ga", 0.5, 0.0, 0.1092], ["Ga", 0.6667, 0.3333, 0.1092], ["Ga", 0.8333, 0.6667, 0.1092], ["Ga", 0.8333, 0.1667, 0.1092], ["N", 0.1667, 0.6667, 0.1226], ["N", 0.3333, 1.0, 0.1226], ["N", 0.1667, 0.1667, 0.1226], ["N", 0.3333, 0.5, 0.1226], ["N", 0.5, 0.8333, 0.1226], ["N", 0.5, 0.3333, 0.1226], ["N", 0.6667, 0.6667, 0.1226], ["N", 0.8333, 1.0, 0.1226], ["N", 0.6667, 0.1667, 0.1226], ["N", 0.8333, 0.5, 0.1226], ["N", 0.0, 0.8333, 0.1226], ["N", 1.0, 0.3333, 0.1226], ["Ga", 0.1667, 0.6667, 0.1638], ["Ga", 0.3333, 1.0, 0.1638], ["Ga", 0.1667, 0.1667, 0.1638], ["Ga", 0.3333, 0.5, 0.1638], ["Ga", 0.5, 0.8333, 0.1638], ["Ga", 0.5, 0.3333, 0.1638], ["Ga", 0.6667, 0.6667, 0.1638], ["Ga", 0.8333, 1.0, 0.1638], ["Ga", 0.6667, 0.1667, 0.1638], ["Ga", 0.8333, 0.5, 0.1638], ["Ga", 0.0, 0.8333, 0.1638], ["Ga", 1.0, 0.3333, 0.1638], ["N", 0.0, 0.5, 0.1772], ["N", 0.1667, 0.8333, 0.1772], ["N", 0.0, 0.0, 0.1772], ["N", 0.1667, 0.3333, 0.1772], ["N", 0.3333, 0.6667, 0.1772], ["N", 0.3333, 0.1667, 0.1772], ["N", 0.5, 0.5, 0.1772], ["N", 0.6667, 0.8333, 0.1772], ["N", 0.5, 0.0, 0.1772], ["N", 0.6667, 0.3333, 0.1772], ["N", 0.8333, 0.6667, 0.1772], ["N", 0.8333, 0.1667, 0.1772], ["Ga", 0.0, 0.5, 0.2183], ["Ga", 0.1667, 0.8333, 0.2183], ["Ga", 0.0, 0.0, 0.2183], ["Ga", 0.1667, 0.3333, 0.2183], ["Ga", 0.3333, 0.6667, 0.2183], ["Ga", 0.3333, 0.1667, 0.2183], ["Ga", 0.5, 0.5, 0.2183], ["Ga", 0.6667, 0.8333, 0.2183], ["Ga", 0.5, 0.0, 0.2183], ["Ga", 0.6667, 0.3333, 0.2183], ["Ga", 0.8333, 0.6667, 0.2183], ["Ga", 0.8333, 0.1667, 0.2183], ["N", 0.1667, 0.6667, 0.2318], ["N", 0.3333, 1.0, 0.2318], ["N", 0.1667, 0.1667, 0.2318], ["N", 0.3333, 0.5, 0.2318], ["N", 0.5, 0.8333, 0.2318], ["N", 0.5, 0.3333, 0.2318], ["N", 0.6667, 0.6667, 0.2318], ["N", 0.8333, 1.0, 0.2318], ["N", 0.6667, 0.1667, 0.2318], ["N", 0.8333, 0.5, 0.2318], ["N", 0.0, 0.8333, 0.2318], ["N", 1.0, 0.3333, 0.2318], ["H", 0.3333, 1.0, 0.2532], ["H", 0.1667, 0.1667, 0.2532], ["H", 0.3333, 0.5, 0.2532], ["H", 0.5, 0.8333, 0.2532], ["H", 0.6667, 0.6667, 0.2532], ["H", 0.6667, 0.1667, 0.2532], ["H", 0.8333, 0.5, 0.2532], ["H", 0.0, 0.8333, 0.2532], ["H", 1.0, 0.3333, 0.2532], ["La", 0.0875, 0.0266, 0.94], ["La", 0.46, 0.2943, 0.9301], ["O", 0.2728, 0.1459, 0.6655], ["O", 0.8209, 0.1969, 0.7366], ["La", 0.3611, 0.0548, 0.8681], ["O", 0.5734, 0.2949, 0.7316], ["O", 0.2701, 0.191, 0.7682], ["O", 0.5412, 0.4086, 0.6806], ["In", 0.1238, 0.5805, 0.8716], ["La", 0.3366, 0.7251, 0.7174], ["La", 0.1212, 0.1051, 0.8101], ["O", 0.6757, 0.6763, 0.7889], ["La", 0.061, 0.8398, 0.7062], ["In", 0.0678, 0.5978, 0.7607], ["In", 0.1645, 0.6575, 0.648], ["O", 0.9991, 0.8242, 0.8015], ["O", 0.9388, 0.9591, 0.8501], ["O", 0.6866, 0.5925, 0.7378], ["La", 0.0464, 0.1512, 0.6595], ["O", 0.1629, 0.5065, 0.7387], ["O", 0.8491, 0.0161, 0.8012], ["O", 0.6329, 0.8393, 0.9003], ["O", 0.0636, 0.2635, 0.8405], ["O", 0.9885, 0.1568, 0.9033], ["In", 0.8561, 0.7037, 0.767], ["O", 0.2317, 0.0935, 0.9041], ["O", 0.075, 0.2933, 0.7817], ["O", 0.2114, 0.7984, 0.8594], ["O", 0.7614, 0.3256, 0.6863], ["O", 0.6334, 0.8002, 0.8394], ["La", 0.2725, 0.8084, 0.9362], ["O", 0.1985, 0.5472, 0.6805], ["In", 0.8343, 0.8148, 0.6479], ["O", 0.0024, 0.9814, 0.6263], ["O", 0.5835, 0.0273, 0.6847], ["O", 0.9943, 0.4992, 0.6297], ["O", 0.7966, 0.656, 0.6798], ["O", 0.0182, 0.5333, 0.8317], ["O", 0.2247, 0.6644, 0.7927], ["In", 0.3893, 0.245, 0.7052], ["O", 0.5299, 0.7879, 0.7455], ["La", 0.4931, 0.7357, 0.7932], ["In", 0.6922, 0.1881, 0.6528], ["In", 0.8577, 0.1761, 0.7774], ["O", 0.518, 0.5112, 0.6276], ["O", 0.4452, 0.956, 0.9029], ["O", 0.769, 0.6036, 0.8444], ["La", 0.3675, 0.4836, 0.6645], ["O", 0.6479, 0.5635, 0.9046], ["O", 0.4778, 0.9737, 0.962], ["La", 0.659, 0.0163, 0.933], ["La", 0.8059, 0.7878, 0.8869], ["O", 0.5845, 0.3378, 0.8126], ["O", 0.1034, 0.2555, 0.7042], ["In", 0.6806, 0.4935, 0.6474], ["O", 0.497, 0.0108, 0.6304], ["O", 0.8407, 0.1611, 0.6318], ["O", 0.9577, 0.4716, 0.8992], ["In", 0.5458, 0.1309, 0.8065], ["La", 0.52, 0.4376, 0.8601], ["In", 0.7291, 0.4787, 0.709], ["La", 0.7087, 0.7966, 0.7168], ["O", 0.8991, 0.9374, 0.6836], ["O", 0.9534, 0.5808, 0.7201], ["O", 0.178, 0.8388, 0.6271], ["O", 0.9458, 0.7896, 0.9201], ["O", 0.3089, 0.1378, 0.9623], ["O", 0.2578, 0.8222, 0.6789], ["La", 0.4729, 0.6217, 0.9292], ["La", 0.0519, 0.3651, 0.9325], ["O", 0.3664, 0.4958, 0.791], ["O", 0.2935, 0.5791, 0.8471], ["O", 0.6746, 0.8409, 0.6288], ["O", 0.5086, 0.7185, 0.6846], ["O", 0.6511, 0.3156, 0.627], ["O", 0.3826, 0.4121, 0.7249], ["In", 0.1941, 0.3252, 0.7453], ["O", 0.8339, 0.6591, 0.6242], ["O", 0.1212, 0.8449, 0.9644], ["O", 0.2732, 0.64, 0.9048], ["O", 0.3, 0.9949, 0.8064], ["In", 0.1692, 0.232, 0.8784], ["O", 0.2902, 0.2125, 0.8461], ["La", 0.4549, 0.7999, 0.8676], ["O", 0.6611, 0.8349, 0.9594], ["In", 0.3181, 0.9972, 0.6536], ["O", 0.1934, 0.3409, 0.6299], ["O", 0.3258, 0.6557, 0.9615], ["O", 0.8748, 0.5322, 0.7793], ["In", 0.8074, 0.7932, 0.8222], ["O", 0.5348, 0.2735, 0.8833], ["In", 0.618, 0.1362, 0.7246], ["La", 0.5131, 0.4242, 0.7702], ["O", 0.8468, 0.1823, 0.959], ["O", 0.1486, 0.2773, 0.962], ["In", 0.1725, 0.4555, 0.8142], ["O", 0.3465, 0.3995, 0.8991], ["O", 0.3537, 0.6849, 0.6295], ["O", 0.5452, 0.0159, 0.8408], ["O", 1.0, 0.5154, 0.9599], ["In", 0.5237, 0.8532, 0.653], ["La", 0.9891, 0.3901, 0.703], ["In", 0.3016, 0.0132, 0.7611], ["O", 0.4927, 0.483, 0.9613], ["In", 0.8085, 0.4567, 0.8207], ["O", 0.6707, 0.3545, 0.9578], ["In", 0.1484, 0.772, 0.8178], ["La", 0.8446, 0.5453, 0.9294], ["O", 0.5141, 0.0523, 0.7646], ["La", 0.819, 0.0896, 0.8459], ["O", 0.1865, 0.8036, 0.745], ["O", 0.9322, 0.8649, 0.7393], ["O", 0.2986, 0.0409, 0.7174], ["O", 0.777, 0.2406, 0.8104]]}, "definitions": "The barrier for holes is the channel's valence edge less the insulator's, and that for electrons is the insulator's conduction edge less the channel's. By our own rule, the glass's valence edge passes over one filled level for every 20 anions, which in oxides usually puts it 0.2 to 0.7 eV under the highest, and with nitrogen can put it further. Its conduction edge passes over up to as many empty levels that are spread over fewer than ten atoms.", "run_times": ["r²SCAN and HSE06 on the channel's crystal (4 atoms): 11 s on 16 vCPUs (Intel Xeon).", "melt, quench and vibrations of the glass with PET-MAD, 6 runs (100 atoms): 862 to 1,964 s each on 4 vCPUs (AMD EPYC, Intel Xeon).", "r²SCAN relaxation of the glass in the DFT code, 6 runs (100 atoms): 172 to 938 s each on 16 vCPUs (AMD EPYC, Intel Xeon).", "levels of the glass in the DFT code, once with HSE06 and twice with dielectric-dependent PBE0, 6 runs (100 atoms): 306 to 519 s each on 16 vCPUs (AMD EPYC, Intel Xeon).", "melt and quench of the insulator on the channel with PET-MAD, 10 runs (282 atoms): 583 to 1,349 s each on 16 vCPUs (AMD EPYC, Intel Xeon).", "r²SCAN relaxation of the stack in the DFT code, 10 runs (372 atoms): 438 to 1,055 s each on 16 vCPUs (AMD EPYC, Intel Xeon)."]}